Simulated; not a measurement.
{"formula": "Ag2Au4Sn3", "space_group": "C2/m", "property": "relaxed structure and formation energy", "method": {"name": "r²SCAN", "program": "dft", "known_error": "On alloys and other crystals with few anions or none in our tests, it missed measured formation enthalpies by 0.05 eV per atom and volumes by 1.5% on average. Its competing phases and elements may have used any of our builds. Put on one zero, their energies agreed within 0.13 meV per atom in nine of ten, but about one magnetic run in fifty ended in another state."}, "notes": ["The values with spin–orbit coupling rest on a further run, with no atom moved. All the others leave it out.", "The hull is built from a list of measured and predicted phases of these elements, in the same method. Most of those were relaxed by a learned potential and then loosely by DFT, which in a few left the potential's cell as it was.", "In our tests the cohesive energies of 22 transition metals missed by 0.4 eV per atom on average, and a compound carries its elements' errors in proportion.", "The states at the Fermi level are averaged over about 0.1 eV.", "A label such as Au1 counts that element's sites, in the structure's order.", "The formation energy is relative to fcc Ag, fcc Au and grey Sn.", "Our list of phases has no other structure of this formula, so none was compared.", "r²SCAN puts grey tin, the reference for Sn, about 0.1 eV per atom too far below white tin, the metal (against the real difference in Mehl et al., arXiv:2010.07168). So a metal's formation energy can be about 0.1 eV too high for each Sn atom, as our fit to measured intermetallics also finds, with a wide scatter. That changes its energy above the hull only where elemental Sn is a competing phase."], "caution": "Some of these results are doubtful; see the notes after them.", "values": {"formation_energy_eV_per_atom": -0.021, "energy_above_hull_meV_per_atom": 88, "cohesive_energy_eV_per_atom": 3.27, "band_gap_eV": 0.0, "states_at_fermi_level_per_eV_per_atom": 0.32, "unenhanced_sommerfeld_coefficient_mJ_per_K2_per_mol_of_atoms": 0.76, "density_g_per_cm3": 11.26, "volume_Å3_per_atom": 22.27, "magnetic_order": "none", "formation_energy_with_spin_orbit_eV_per_atom": -0.014, "band_gap_with_spin_orbit_eV": 0.0, "states_at_fermi_level_with_spin_orbit_per_eV_per_atom": 0.33, "dimensions_of_bonding": 3, "is_polar": false, "nearest_neighbours_Å": {"Au–Sn": 2.74, "Ag–Au": 2.86}, "neighbours": {"Ag": "7 Au (6 at 2.86 to 2.88 and 1 at 3.23 Å) and 6 Sn at 3.20 to 3.43 Å", "Au1": "4 Sn (3 at 2.74 and 1 at 3.28 Å) and 3 Ag at 2.86 Å", "Au2": "4 Sn (3 at 2.85 and 1 at 2.95 Å), 4 Ag (2 at 2.87, 1 at 2.88 and 1 at 3.23 Å) and 6 Au at 3.37 to 3.46 Å", "Sn1": "8 Au (6 at 2.85 and 2 at 3.28 Å) and 6 Ag (2 at 3.42 and 4 at 3.43 Å)", "Sn2": "4 Au (3 at 2.74 and 1 at 2.95 Å), 1 Sn at 3.03 Å and 3 Ag (1 at 3.20 and 2 at 3.21 Å)"}, "lowest_mixture_of_other_formulas": [{"formula": "AuSn", "space_group": "P6_3/mmc", "share_of_atoms": 0.667, "formation_energy_eV_per_atom": -0.13, "structure_is_from": "the Materials Project"}, {"formula": "Ag3Au", "space_group": "Pm-3m", "share_of_atoms": 0.178, "formation_energy_eV_per_atom": -0.059, "structure_is_from": "the Materials Project"}, {"formula": "Ag4Au3", "space_group": "Immm", "share_of_atoms": 0.156, "formation_energy_eV_per_atom": -0.074, "structure_is_from": "Alexandria"}], "energy_above_that_mixture_meV_per_atom": 88}, "structure": {"cell": {"a": 7.927, "b": 4.585, "c": 11.345, "beta": 103.52}, "sites": [["Ag", "4i", 0.2663, 0, 0.8023], ["Au", "4i", 0.1006, 0, 0.2969], ["Au", "4i", 0.3657, 0, 0.0954], ["Sn", "2a", 0, 0, 0], ["Sn", "4i", 0.4561, 0, 0.3625]], "relaxed_in": "r²SCAN", "before_relaxation": {"source": "a calculated one from the Alexandria database", "space_group": "C2/m", "cell": {"a": 8.284, "b": 4.61, "c": 10.283, "beta": 95.09}, "sites": [["Ag", "4i", 0.3271, 0, 0.7937], ["Au", "4i", 0.0109, 0, 0.3083], ["Au", "4i", 0.336, 0, 0.1009], ["Sn", "2a", 0, 0, 0], ["Sn", "4i", 0.3473, 0, 0.3867]]}}, "notes_on_the_results": {"notes": ["DFT reaches this structure both by itself and after a learned potential has taken the relaxation's first steps. No distortion of lower symmetry was looked for, except any that an order of spins or orbitals brings, so the crystal may be unstable against one.", "The crystal's relaxation moved far from the starting structure.", "The crystal's structure is within 0.1 Å of space group R-3m.", "No lower state came from starting with parallel spins."]}, "run_times": {"relaxation_and_ground_state": ["The learned potential PET-MAD, first guess at the structure, which DFT may not use (9 atoms): 9 s on 4 vCPUs (AMD EPYC).", "r²SCAN single point, 3 runs (9 atoms): from 7 s (50 k-points, spin-polarised) to 26 s (192 k-points, light settings) on 4 vCPUs, summing to 40 s.", "r²SCAN single point, 2 runs (9 atoms, 192 k-points, spin-polarised, light settings): 6 to 13 s each on 16 vCPUs (Intel Xeon).", "r²SCAN relaxation, 7 runs (9 atoms): from 10 s (80 k-points, 8 steps) to 25 s (243 k-points, 8 steps) on 16 vCPUs, summing to 2.1 min.", "r²SCAN relaxation (9 atoms, 72 k-points, 5 steps): 11 s on 4 vCPUs (AMD EPYC).", "r²SCAN single point with band energies (9 atoms, 243 k-points, bands at 287 k-points): 17 s on 16 vCPUs (Intel Xeon).", "r²SCAN single point with density of states (9 atoms, 98 k-points, 784-point k-mesh for the density of states): 9 s on 16 vCPUs (Intel Xeon).", "r²SCAN+SOC single point with density of states (9 atoms, 98 k-points, 784-point k-mesh for the density of states): 40 s on 16 vCPUs (Intel Xeon).", "Together these used 60 vCPU-minutes."]}}